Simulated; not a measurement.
{"formula": "Bi2OS2", "space_group": "P4/nmm", "property": "point defect", "of": {"defect": "N on S's site", "site": ["S", "2c", 0.25, 0.25, 0.3924]}, "method": {"name": "r²SCAN+rVV10 supercell at one k-point, searched from several starting structures in PBEsol, relaxed in VASP, given its energies by single points in our DFT code, corrected for its size, and set against HSE06's band edges", "program": "VASP 6.6.1 for the supercells' structures, with our DFT code for their energies, our DFT code for the band edges and the permittivity, and pydefect 0.10.1 for the correction", "known_error": "Twenty-four acceptors' levels were 0.26 eV from measured ones on average, and mostly too deep; formation energies were 0.5 eV off for Schottky and Frenkel pairs, nearly all in halides, and a like calculation of neutral oxygen vacancies was 0.8 eV off. All those tests but the oxygen vacancies' had VASP's energies for the supercells, and not our DFT code's. The cells weren't relaxed again in our DFT code, which would usually change the energies only slightly."}, "notes": ["N₂ and O₂ are taken as no richer than at 1000 K and 1 bar, and all else is at 0 K.", "Only the nearest neighbours are listed, so longer bonds may be left out.", "The remaining notes are on the crystal's structure and ground state.", "The ground state's two gaps alone don't show whether spin–orbit coupling has inverted the bands.", "Without spin–orbit coupling, the gap in r²SCAN+rVV10 of a compound of Pb, Bi or Po can be far wider than the real one, as it is in PbTe and Bi₂Te₃.", "With spin–orbit coupling a gap in r²SCAN+rVV10 is usually too narrow, unless the bands are inverted, so it needn't be nearer the real one than the gap without."], "caution": "Some of these results are doubtful; see the notes after them.", "values": {"host_band_gap_eV": 1.28, "stable_charges": [0, -1], "further_charges_may_be_stable": true, "transition_levels": [{"charges": "0/-1", "above_valence_band_eV": null, "below_conduction_band_eV": null}], "formation_energy_with_fermi_level_at_valence_band_top_eV": {"0": null, "-1": 3.89}, "formation_energy_with_fermi_level_in_mid_gap_eV": 3.25, "growth_for_these_energies": {"favours_the_defect": "most", "chemical_potentials_from_elements_at_0_K_eV": {"N": -1.03, "S": -0.77}, "in_equilibrium_with": ["elemental Bi", "N₂ gas at 1000 K and 1 bar", "solid Bi₂O₂S from the Materials Project"]}}, "structure": {"origin_choice": 2, "cell": {"a": 3.948, "c": 13.913}, "sites": [["Bi", "2c", 0.25, 0.25, 0.0898], ["Bi", "2c", 0.25, 0.25, 0.6331], ["O", "2a", 0.75, 0.25, 0], ["S", "2c", 0.25, 0.25, 0.3924], ["S", "2c", 0.25, 0.25, 0.8129]], "relaxed_in": "r²SCAN+rVV10", "starting_structure": "a calculated one from the Materials Project"}, "ground_state": {"method": "r²SCAN+rVV10", "program": "our DFT code", "energy_above_hull_meV_per_atom": 0, "magnetic_order": "none"}, "notes_on_the_results": {"notes": ["Charges from +1 to −1 were calculated, in a supercell of 80 atoms whose images lie 11.2 Å apart. There, at one mean-value k-point, away from Γ, VASP relaxed nine defect structures with PBEsol, and then, with r²SCAN+rVV10, the best at each charge that the defect held. A relaxation stops, often at its first step in the second functional, once it is predicted to gain under 4 meV more in the first or 8 meV in the second, and that gain is counted. One that runs out of steps may have up to 50 meV left. The size correction (after Kumagai and Oba) uses a static permittivity of 27 to over 200 by axis. Of two sites it is on the one that is lowest at a charge of −1, by 0.11 eV in PBEsol. Its other charges were started only there, and on another site its levels may differ.", "Aligned by the mean electrostatic potential, HSE06's valence-band top lies 0.19 eV below r²SCAN+rVV10's, and its conduction-band bottom 0.02 eV above r²SCAN+rVV10's, whose gap is 1.08 eV with the supercell's settings. These values leave out spin–orbit coupling, which narrows the ground state's gap by 0.59 eV. Unless it is said below, a deep level stays put while those edges move, so its depth changes by that edge's shift.", "The formation energies and levels are from single points in our DFT code with r²SCAN+rVV10, at the same k-point, on the structures that VASP relaxed: the perfect cell's and the defect's at charges of +1, 0 and −1. The elements' energies are our DFT code's too, as the chemical potentials are. The structures, the spins, the orbitals that decide which states count and the band masses are VASP's. So are r²SCAN's own gap and band edges above.", "The level (0/−1) isn't settled: at a charge of 0, not every starting structure settled in the search for a distortion that traps its hole. It isn't known whether the defect can turn positive.", "At a charge of −1, it has 5 Bi at 2.43 to 3.42 Å, where S had 5 Bi at 2.81 to 3.35 Å.", "These further numbers aren't settled. By r²SCAN+rVV10's own states, at +1, 0 and −1, (0/−1) lies 3.07 eV inside the valence band. A level so far inside a band says little of the defect, since one of its two states is then far from the lowest at its charge. A carrier in a wide orbital is counted from its band edge there, and moves with it from r²SCAN to HSE06. The energy of so spread an electron depends on the cell. At its one k-point, the perfect crystal's lowest empty level lies 0.42 eV above the conduction-band bottom. At a charge of 0 the search for a trapped hole found one that is bound by 0.14 eV, but without the hole that structure relaxes in PBEsol to 0.12 eV below the counted one at −1. The distortion that traps the hole costs 0.25 eV, so that its light would peak at 0.89 eV.", "These numbers aren't settled, and are only for information. With the Fermi level at the valence-band top, the formation energy came out at 3.89 eV or less at a charge of 0. A bound isn't a run's energy, but that of the next charge with a weakly bound carrier added.", "With the Fermi level at the valence-band top, the formation energy is 5.17 eV at a charge of +1. By these runs that charge is never stable, and in a larger cell the defect may not keep it."]}, "run_times": {"this_property": ["Our DFT code, r²SCAN single point, 2 runs (10 atoms): 5 s (50 k-points) and 6 s (196 k-points) on 4 vCPUs.", "Our DFT code, r²SCAN single point with band energies, 7 runs (10 atoms): from 5 s (50 k-points, bands at 7 k-points) to 9 s (50 k-points, bands at 10 k-points) on 4 vCPUs, summing to 52 s.", "Our DFT code, HSE06 single point with band energies (10 atoms, 98 k-points, bands at 2 k-points): 31 s on 16 vCPUs (AMD EPYC).", "Our DFT code, r²SCAN DFPT Γ-point phonons, permittivity and Born charges with their ground state (10 atoms, 128 k-points, 672-point k-mesh for the field's response in a reduced basis): 4.5 min on 16 vCPUs (AMD EPYC).", "Our DFT code, r²SCAN DFPT Γ-point phonons with their ground state (10 atoms, 400 k-points): 4.0 min on 16 vCPUs (AMD EPYC).", "pydefect, finite-size charge corrections, 12 runs: 2 to 6 s each on 4 vCPUs, summing to 42 s.", "Our DFT code, r²SCAN+rVV10 single point, 3 runs (80 atoms, 1 k-point): from 1.9 min to 5.1 min (charged cell) on 4 vCPUs (Intel Xeon), summing to 12 min.", "Our DFT code, r²SCAN+rVV10 single point (80 atoms, 1 k-point, spin-polarised): 4.1 min on 16 vCPUs (Intel Xeon).", "Our DFT code, r²SCAN+rVV10 single point with band energies (10 atoms, 128 k-points, bands at 4 k-points): 25 s on 4 vCPUs (Intel Xeon).", "Its runs, timed or not, include those on the perfect crystal, and any on an element, but not those behind its hull of competing phases."]}}